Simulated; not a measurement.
{"formula": "In11Se16", "space_group": "P-4m2", "property": "relaxed structure and formation energy", "method": {"name": "r²SCAN+rVV10", "program": "dft"}, "notes": ["A learned potential took the relaxation's first steps, and DFT finished it. No distortion of lower symmetry was looked for, except any that an order of spins or orbitals brings, so the crystal may be unstable against one.", "The hull is built from a list of measured and predicted phases of these elements, in the same method. Most of those were relaxed by a learned potential and then loosely by DFT, which in a few left the potential's cell as it was.", "The states at the Fermi level are averaged over about 0.1 eV.", "A label such as In1 counts that element's sites, in the structure's order.", "The formation energy is relative to fcc In and trigonal Se.", "Our list of phases has no other structure of this formula, so none was compared."], "values": {"formation_energy_eV_per_atom": -0.661, "energy_above_hull_meV_per_atom": 11, "cohesive_energy_eV_per_atom": 3.34, "band_gap_eV": 0.0, "states_at_fermi_level_per_eV_per_atom": 0.14, "unenhanced_sommerfeld_coefficient_mJ_per_K2_per_mol_of_atoms": 0.33, "density_g_per_cm3": 5.77, "volume_Å3_per_atom": 26.93, "magnetic_order": "none", "dimensions_of_bonding": 3, "is_polar": false, "nearest_neighbours_Å": {"In–Se": 2.6}, "neighbours": {"In1": "4 Se at 2.60 Å [InSe₄ tetrahedron]", "In2": "4 Se (2 at 2.62 and 2 at 2.66 Å) [InSe₄ tetrahedron, angles 107 to 118°]", "In3 and In4": "6 Se at 2.66 to 2.85 Å [InSe₆ octahedron, angles 78 to 97°]", "Se1, Se2 and Se4": "4 In at 2.60 to 2.85 Å", "Se3": "3 In (1 at 2.66 and 2 at 2.69 Å)"}, "shortest_distances_of_other_pairs_Å": {"In–In": 3.65}, "lowest_mixture_of_other_formulas": [{"formula": "In2Se3", "space_group": "I4_1/amd", "share_of_atoms": 0.926, "formation_energy_eV_per_atom": -0.674, "structure_is_by_analogy": true}, {"formula": "InSe", "space_group": "R3m", "share_of_atoms": 0.074, "formation_energy_eV_per_atom": -0.654, "structure_is_from": "the Materials Project"}], "energy_above_that_mixture_meV_per_atom": 11}, "structure": {"cell": {"a": 8.071, "c": 11.164}, "sites": [["In", "1a", 0, 0, 0], ["In", "2g", 0, 0.5, 0.2564], ["In", "4j", 0.2739, 0, 0.3802], ["In", "4k", 0.2537, 0.5, 0.8621], ["Se", "4j", 0.2219, 0, 0.6233], ["Se", "4j", 0.2677, 0, 0.1293], ["Se", "4k", 0.245, 0.5, 0.624], ["Se", "4k", 0.2645, 0.5, 0.1146]], "relaxed_in": "r²SCAN+rVV10", "before_relaxation": {"source": "a guess, made by putting other elements into another crystal's structure, and relaxing or resizing it with learned potentials", "space_group": "P-4m2", "cell": {"a": 8.038, "c": 11.383}, "sites": [["In", "1a", 0, 0, 0], ["In", "2g", 0, 0.5, 0.2565], ["In", "4j", 0.2738, 0, 0.3787], ["In", "4k", 0.2529, 0.5, 0.862], ["Se", "4j", 0.2255, 0, 0.619], ["Se", "4j", 0.2653, 0, 0.1323], ["Se", "4k", 0.2459, 0.5, 0.6285], ["Se", "4k", 0.2624, 0.5, 0.1125]]}}, "notes_on_the_results": {"notes": ["Through their 4 Se, In1 and In2 each share corners with 12 In (In–Se–In 112 to 125°). Through its 6 Se, In3 shares edges with 6 In, and corners with 4 In (In–Se–In 112 to 125°). Through its 6 Se, In4 shares edges with 6 In, and corners with 5 In (In–Se–In 120 to 125°).", "The relaxed crystal is itself among the listed phases, one built by analogy with a form of In₁₁S₁₆.", "No moments survive from a start with parallel spins."], "on_the_method": {"known_error": "On compounds with a large volume per atom in our tests, it missed measured formation enthalpies by 0.06 eV per atom and volumes by 1.7% on average. Its competing phases and elements may have used any of our builds. Put on one zero, their energies agreed within 0.13 meV per atom in nine of ten, but about one magnetic run in fifty ended in another state."}}, "run_times": {"relaxation_and_ground_state": ["The learned potential PET-MAD, first guess at the structure, which DFT may not use (27 atoms): 12 s on 4 vCPUs (AMD EPYC).", "r²SCAN+rVV10 single point, 4 runs (27 atoms): from 16 s (54 k-points, light settings) to 28 s (150 k-points) on 16 vCPUs (AMD EPYC), summing to 89 s.", "r²SCAN+rVV10 relaxation (27 atoms, 64 k-points, 7 steps): 46 s on 16 vCPUs (AMD EPYC).", "r²SCAN+rVV10 single point with band energies (27 atoms, 64 k-points, bands at 58 k-points): 54 s on 16 vCPUs (AMD EPYC).", "Together these used 51 vCPU-minutes."]}}